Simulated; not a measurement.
{"film": "amorphous In–Zn oxide (In:Zn = 1:1)", "defect": "one H in an oxygen vacancy", "series": "Single H atoms in oxygen vacancies in amorphous In–Zn oxide (In:Zn = 1:1), from site to site", "method": "Plane-wave PAW DFT in our DFT code, at the one k-point (¼, ¼, ¼) and at the film's own fixed lattice. r²SCAN found the structures, with the middle of a smooth cutoff at 330 eV in the searches and then at 540 eV. HSE06, DD-PBE0 and HISS are single points at those structures, at 510 eV. DD-PBE0 has 1/ε∞ = 0.248 of exact exchange, by the film's calculated ε∞, and HISS is a double range-separated hybrid. An even number of electrons was relaxed without spin, and then tested for a lower magnetic state in r²SCAN, but in the hybrids only at saddles with a narrow gap. \"HSE06, relaxed\" is no single point, but has each structure converged again in HSE06. At each charge DFT relaxed starting structures about the site, and for a full shell that stayed there a learned potential proposed more. The lowest form at the site was taken, which needn't be the lowest in the cell. Where hops were searched, it then settled, step by step, into any lower minimum that it reaches with its electrons kept, either over less than 0.2 eV or, if that minimum is no hop away, by a way no higher than its lowest hop. Values are for the settled form unless they say otherwise. Only forms with the H on metal were searched, and a hydroxyl beside trapped electrons may lie lower. Further electrons count as the defect's if a metal within 4.2 Å of the H has a good share of them, so their trap may be a new bond beside it. Some starts at −1 moved metals or an O by 1 to 3 Å to make room for one, and how fast such a form arises is unknown. The learned potential followed up only the first round of those starts, and only where that gave a new or lower form. A formation energy has the Fermi level at the conduction edge, counts O from ½O₂ and H from ½H₂ at rest, and has Kumagai and Oba's correction for a charge's images. A level (q/q′) is the Fermi level at which those charges tie. Levels are counted from the same method's conduction edge in the perfect cell, with its atoms at rest, so a negative one is in the gap and a positive one in the band. That edge is at Γ, from a 2×2×2 mesh. Electrons that spread over more than a quarter of the atoms are the band's, and give no value. Atoms' shares and charges, lengths and harmonic wavenumbers are r²SCAN's. A free energy adds the ideal gas and three modes for each atom that comes or goes, and no other change in the film's vibrations or edges. To see whether the glass itself had relaxed, each full shell's form was undone, with any missing O put back in the best of up to 25 holes. A form one hop away wasn't, and may include such a gain. It's the end of one of the lowest few hops, and others may end lower. In, Ga and Zn count as bonded to O within 2.65, 2.35 and 2.5 Å, and to H within 2.45, 2.2 and 2.25. A bond to O is broken or made if it passes that by 0.15 Å on both sides. Coordinates are in Å from the O, the vacant site, the H or the middle of two H.", "film's_making": "The film is modelled by 7 cubic, periodic and stoichiometric cells of 162 atoms, with no surface and no hydrogen of their own. A learned potential cooled each from a melt, at 10 K/ps from 1,900 to 700 K, at no pressure. 5 more of this film's cells were dropped for beginning to crystallise. r²SCAN relaxed the cells to zero pressure, though a cube keeps a shear stress of about 1 GPa, and aged them: it put a vacancy (neutral, and +2) or a proton at each O, or a hydride beside each metal atom, relaxed, undid that and relaxed again, and kept any form that was over 0.04 eV lower with no O–O or metal–metal bond. A wider search can still find lower ones. A sputtered or ALD film isn't made so, and its structure may differ.", "known_errors": "At 34 sites r²SCAN's search was repeated with twice the effort and another seed. Of their 60 forms, 49 kept their energy within 0.05 eV. Seven came out lower, by up to 0.4 eV (about 30% of r²SCAN's gap), and four higher, by up to 0.75. Forms in five compositions were relaxed again in cells eight times as large, in r²SCAN at the lower cutoff and with no new search. Some bare vacancies then gave their electrons to the band, and fell by 0.4 to 1.5 eV (30% of r²SCAN's gap or more), so the small cell can hold forms that a film wouldn't. They were all three neutral ones whose filled level lay within 0.3 eV of the conduction edge, three of 13 from there to 0.7, and seven of nine at +1 within 0.6, but none of 13 deeper forms. With electrons kept at the defect, 39 levels moved by 0.05 eV (root mean square; 4% of that gap), and 81 formation energies by 0.06, but 20 others, in which more than five atoms move over 0.5 Å, by 0.18 (15%). At the same structures, 16 r²SCAN levels differed in VASP by 0.04 eV, and 40 formation energies by 0.07 (root mean squares; 3 and 5% of the gap). From each method's conduction edge, 29 levels lay on average 0.57 eV higher in r²SCAN than in the RPA with G₀W₀'s edge, and 0.40 higher in HSE06 (19 and 14% of G₀W₀'s gap). DD-PBE0's and HISS's differed from the RPA's by 2 and 5% of it (root mean squares), though their gaps are 17% wider. Those tests were made before starts that rearrange the film were added at −1. With about twice the starts, that form's energy then stayed within 0.05 eV at 11 of 16 sites, fell at two, by up to 0.7 eV (about half of r²SCAN's gap), and rose at three, by up to 0.5. In cells eight times as large, 20 forms with two electrons trapped beside one H were relaxed again too. Five of the nine whose filled level lay over r²SCAN's conduction edge or within 0.3 eV of it gave them to the band, but none of 11 deeper ones. With their electrons kept, their levels moved by 0.05 eV (root mean square; 3% of r²SCAN's gap). ", "lab_check": "We found no measured thermodynamic level or formation energy of this defect in an amorphous film, so those and their trends with composition are unchecked. In crystalline ZnO, r²SCAN makes H on an O site a shallow donor, as is observed. Five of hydrogen's harmonic wavenumbers in crystalline ZnO and In₂O₃ were 5.3% from measured ones in r²SCAN (root mean square, with the stretches' anharmonicity taken out), which just misses our bar of 5%. This defect's two were 8% low and 5% high. HSE06's gap of amorphous InGaZnO₄ is 21% under measured ones, and DD-PBE0's and HISS's are 8 to 9% over.", "cell": {"atoms": "In36 Zn36 O90", "side_Å": 12.78, "film's_density_g/cm³": 6.32}, "site": "cell 6, site 148 (In2Zn2), an O that was chosen at random, apart from its cell's others", "that_O_in_the_perfect_film": {"its_metals_(and_how_many_O_each_has)": "Zn at 1.95 Å (4 O), In at 2.07 Å (5 O), Zn at 2.08 Å (4 O), In at 2.14 Å (6 O)", "Bader_charge_e": -1.28, "electron's_potential_energy_over_the_mean_at_O_eV": -0.32, "atoms_within_3.5_Å_xyz": "O 0.00 0.00 0.00; Zn -1.63 0.68 -0.81; In 1.52 1.40 -0.12; Zn -0.04 -0.80 1.92; In 0.32 -1.78 -1.15; O -0.21 -2.54 0.95; O 1.54 1.19 2.11; O 2.48 -1.35 -1.06; O -3.02 -0.23 0.25; O -1.69 2.53 0.36; Zn -2.18 -2.10 0.56; O -1.86 -2.11 -1.41; O -1.47 0.34 2.78; O -1.59 1.34 -2.57; O 0.49 -1.03 -3.11; O 1.55 2.05 -2.15"}, "cell's_gap_eV": {"r²SCAN": 0.87, "HSE06": 1.94, "DD-PBE0": 2.61, "HISS": 2.83, "HSE06, relaxed": 2.01}, "calculated_static_permittivity_in_the_correction": 14.6, "charges": [{"charge": "+1", "starting_structures": "28", "hydrogen_is": "H on metal", "hydrogen": [{"nearest_O_Å": 2.74, "its_metals": "Zn at 1.71 Å (3 O), In at 1.99 Å (4 O), In at 2.13 Å (5 O)", "Bader_charge_e": -0.48}], "from_the_chosen_site_Å": 0.48, "film's_change": {"furthest_move": "O by 0.59 Å", "move_over_0.5_Å": "1 O", "bonds_broken": "1 In–O"}, "atoms_within_3.5_Å_xyz": "H 0.00 0.00 0.00; Zn -1.57 0.56 -0.39; In 1.57 1.17 0.34; In 0.31 -1.96 -0.76; O 1.26 0.55 2.37; Zn -0.02 -1.05 2.59; O -0.16 -2.51 1.33; O 2.45 -1.47 -0.61; O -1.59 1.20 -2.14; O 1.56 1.84 -1.68; O -1.63 2.32 0.80; O 0.50 -1.18 -2.68; O -2.92 -0.37 0.66; O -1.83 -2.30 -0.98; Zn -2.15 -2.23 0.99; In 0.42 0.91 -3.17", "H's_wavenumbers_cm⁻¹": [1348, 1025, 673], "formation_energy_eV": {"r²SCAN": 2.82, "HSE06": 2.82, "DD-PBE0": 3.13, "HISS": 3.44, "HSE06, relaxed": 2.87}, "of_which_the_images'_correction_in_r²SCAN_eV": 0.08, "a_lower_form_one_hop_away": {"hop": "from H on metal to a hydroxyl", "barrier_in_r²SCAN_eV": 1.16, "formation_energy_eV": {"r²SCAN": 2.29, "HSE06": 2.18, "DD-PBE0": 2.49, "HISS": 2.97, "HSE06, relaxed": 2.22}}, "to_add_for_a_free_energy_eV": {"for its O, against 0.2 bar of O₂": {"100 °C": -0.4}, "for its H, against 0.05 bar of H₂": {"100 °C": 0.3, "250 °C": 0.43}, "note": "Those two gases can't be in equilibrium together. In H₂, water sets a far lower potential for O, which wasn't calculated."}}, {"charge": "0", "starting_structures": "3, of which 1 gave electrons to the conduction band", "hydrogen_is": "H on metal", "hydrogen": [{"nearest_O_Å": 2.377, "its_metals": "Zn at 1.77 Å (4 O), In at 1.84 Å (4 O)", "Bader_charge_e": -0.43}], "trapped_electrons": {"of_the_highest_filled_level": "In with 5 O has 18% (and gains 0.35 e), Zn with 3 O has 16% (and gains 0.23 e)", "closest_of_those_metals": "In–Zn at 3.03 Å, against 3.33 in the perfect film"}, "from_the_chosen_site_Å": 0.62, "film's_change": {"furthest_move": "O by 1.76 Å", "move_over_0.5_Å": "2 O", "bonds_broken": "2 In–O", "bonds_made": "3 In–O and 2 Zn–O"}, "trapped_electrons'_Kohn–Sham_level_eV": {"r²SCAN": -0.24, "HSE06": -0.79, "DD-PBE0": -1.44, "HISS": -1.37, "HSE06, relaxed": -0.78}, "formation_energy_eV": {"r²SCAN": 5.05, "HSE06": 5.02, "DD-PBE0": 5.03, "HISS": 5.52, "HSE06, relaxed": 5.02}}, {"charge": "−1", "starting_structures": "79, of which 58 gave electrons to the conduction band, 3 trapped their charge elsewhere in the film and 5 went to another place or bonding", "hydrogen_is": "H on metal", "hydrogen": [{"nearest_O_Å": 2.332, "its_metals": "Zn at 1.66 Å (3 O), In at 1.92 Å (5 O)", "Bader_charge_e": -0.44}], "trapped_electrons": {"of_the_highest_filled_level": "In with 4 O has 19% (and gains 0.71 e), Zn with 3 O has 15% (and gains 0.36 e)", "closest_of_those_metals": "In–Zn at 2.63 Å, against 3.33 in the perfect film"}, "from_the_chosen_site_Å": 0.79, "film's_change": {"furthest_move": "O by 2.01 Å", "move_over_0.5_Å": "1 O", "bonds_broken": "1 In–O", "bonds_made": "2 In–O and 2 Zn–O"}, "atoms_within_3.5_Å_xyz": "H 0.00 0.00 0.00; Zn -0.48 -0.77 1.40; In 0.89 1.46 -0.88; O -0.59 0.54 -2.19; O 1.10 1.34 1.64; O -0.71 -2.38 0.23; In -0.20 -1.62 -1.89; O 1.95 -1.23 -1.70; O -1.95 0.41 2.17; Zn -2.38 1.00 -1.70; Zn -0.58 1.72 2.62; Zn -2.65 -1.92 -0.11; Zn 2.04 -0.01 2.63; O 0.39 -1.15 3.14; O -2.20 2.62 -0.27", "H's_wavenumbers_cm⁻¹": [1597, 957, 394], "trapped_electrons'_Kohn–Sham_level_eV": {"r²SCAN": -0.33, "HSE06": -0.95, "DD-PBE0": -1.59, "HISS": -1.5, "HSE06, relaxed": -0.95}, "formation_energy_eV": {"r²SCAN": 5.07, "HSE06": 4.8, "DD-PBE0": 4.51, "HISS": 4.97, "HSE06, relaxed": 4.71}, "of_which_the_images'_correction_in_r²SCAN_eV": 0.05, "to_add_for_a_free_energy_eV": {"for its O, against 0.2 bar of O₂": {"100 °C": -0.4}, "for its H, against 0.05 bar of H₂": {"100 °C": 0.29}, "note": "Those two gases can't be in equilibrium together. In H₂, water sets a far lower potential for O, which wasn't calculated."}}], "level_(+1/−1)_from_the_conduction_edge_eV": {"r²SCAN": 1.12, "HSE06": 0.99, "DD-PBE0": 0.69, "HISS": 0.76, "HSE06, relaxed": 0.92}, "that_level_with_the_lower_forms_one_hop_away_eV": {"r²SCAN": 1.39, "HSE06": 1.31, "DD-PBE0": 1.01, "HISS": 1.0, "HSE06, relaxed": 1.24}, "stable_charge_at_the_conduction_edge,_before_any_hop": {"r²SCAN": "+1", "HSE06": "+1", "DD-PBE0": "+1", "HISS": "+1", "HSE06, relaxed": "+1"}, "those_methods_agree_on_it": true, "formation_energy_of_this_site's_vacancy_with_no_H,_before_any_settling_elsewhere,_by_charge_eV": {"+2": {"r²SCAN": 3.14, "HSE06": 3.38, "DD-PBE0": 3.99, "HISS": 4.58, "HSE06, relaxed": 3.43}, "0": {"r²SCAN": 3.49, "HSE06": 3.25, "DD-PBE0": 3.27, "HISS": 3.71, "HSE06, relaxed": 3.25}}, "energy_of_filling_it_from_H₂,_for_each_H,_with_electrons_at_the_conduction_edge_eV": {"from charge 0 to +1": {"r²SCAN": -0.67, "HSE06": -0.43, "DD-PBE0": -0.14, "HISS": -0.27, "HSE06, relaxed": -0.38}, "from charge +2 to +1": {"r²SCAN": -0.32, "HSE06": -0.56, "DD-PBE0": -0.86, "HISS": -1.14, "HSE06, relaxed": -0.56}}, "notes": ["At charge 0, in r²SCAN, the highest filled level lies over the conduction edge or within 0.6 eV of it, so in a larger cell the band may take its electrons."], "note_on_the_runs": "A run of rough relaxations has up to four, with the time of all and the steps of the longest.", "run_times": ["rough r²SCAN relaxations of a search, in our DFT code, 15 runs (162 atoms): 49 to 355 s each on 8 vCPUs (AMD EPYC, Intel Xeon).", "relaxations with a learned potential, and not DFT, 2 runs (162 atoms): 6 to 9 s each on one shared H100.", "rough r²SCAN relaxations of a search, in our DFT code, 20 runs (162 atoms): 229 to 1,653 s each on 4 vCPUs (AMD EPYC, Intel Xeon).", "r²SCAN relaxation and single point, in our DFT code, 4 runs (162 atoms): 145 to 1,139 s each on 8 vCPUs (AMD EPYC, Intel Xeon).", "single points in HSE06, DD-PBE0, HISS, with the search for lower states, in our DFT code, 2 runs (162 atoms): 35 to 38 s each on one H200.", "HSE06 relaxation and single point, in our DFT code, 2 runs (162 atoms): 18 to 23 s each on one H200.", "r²SCAN force constants by finite differences, in our DFT code, 3 runs (162 atoms): 163 to 283 s each on 8 vCPUs (AMD EPYC, Intel Xeon).", "single points in HSE06, DD-PBE0, HISS, with the search for lower states, in our DFT code, 2 runs (162 atoms): 51 to 184 s each on one H100.", "HSE06 relaxation and single point, in our DFT code, 2 runs (162 atoms): 23 to 71 s each on one H100.", "the molecule O₂ in each method, in our DFT code (2 atoms): 44 s on one H200.", "the molecule H₂ in each method, in our DFT code (2 atoms): 56 s on one H200.", "single points in r²SCAN, HSE06, DD-PBE0, HISS, with the search for lower states, in our DFT code (162 atoms): 113 s on one H200.", "single points in HSE06, with the search for lower states, in our DFT code (162 atoms): 34 s on one H200."]}